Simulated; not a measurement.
{"formula": "ScUS4", "space_group": "C2/m", "property": "magnetic ordering temperature, exchange couplings and magnons", "method": {"name": "r²SCAN+rVV10 fit to collinear orders' energies, with a classical Monte Carlo", "program": "The DFT code and UppASD 6.0.2", "known_error": "Our tests had too few crystals with such spins to give its error."}, "notes": ["The couplings are from the energies of collinear orders, with the relaxed crystal held. 18 runs were made, in cells of up to 24 atoms. The k-meshes have 18 to 48 points.", "The Curie–Weiss temperature is much rougher than an ordering temperature, and can have the wrong sign where couplings compete.", "With the same couplings, quantum spins S would have mean-field and Curie–Weiss temperatures (S + 1)/S times as large as these classical ones.", "The remaining notes are on the crystal's structure and ground state.", "A partly filled 5f shell has several states in r²SCAN, and a calculation can end in one that is up to 0.1 eV per atom above the lowest, with another gap and another ranking of the magnetic orders.", "The ground state's moments on uranium are the spins alone, without the orbital moments that spin–orbit coupling brings. The real moments on uranium, and their order, may be quite different, or they may vanish.", "r²SCAN puts the filled 5f levels of uranium too high and the empty ones too low, so the real gap may be much wider than r²SCAN's.", "With spin–orbit coupling a gap in r²SCAN+rVV10 is usually too narrow, so it needn't be nearer the real one than the gap without.", "r²SCAN+rVV10 can choose the wrong magnetic order, or give one to a crystal that really has none."], "caution": "Some of these results are doubtful; see the notes after them.", "values": {"neel_temperature_K": null}, "structure": {"cell": {"a": 13.365, "b": 3.901, "c": 6.523, "beta": 119.55}, "sites": [["Sc", "2a", 0, 0, 0], ["U", "2d", 0, 0.5, 0.5], ["S", "4i", 0.1211, 0, 0.7905], ["S", "4i", 0.3836, 0, 0.7164]], "relaxed_in": "r²SCAN+rVV10", "starting_structure": "a calculated one from the Alexandria database"}, "ground_state": {"method": "r²SCAN+rVV10", "program": "dft", "energy_above_hull_meV_per_atom": 72, "magnetic_order": "antiferromagnetic"}, "notes_on_the_results": {"notes": ["Because of the f moments of U, none of the figures below is given as a value.", "They are fitted to E = −Σ J e·e over pairs of unit vectors, so a positive J favours parallel spins. There are 6 couplings, out to 7.8 Å, which take in those of longer bonds. Of the couplings, 2 are too small to tell from none, and taken as none. The fit misses the energies by 0.22 meV per spin, where those energies span 8.0 meV per spin. So large a misfit could hide weak couplings that matter, so the results are rough. The spins are U 1.0 μB, by the orders' net moments. Spin–orbit coupling is left out, and the functional describes the f moments of U badly, so what follows may be far from the truth.", "The chief couplings in meV, each with the first atom's number of such neighbours and how their spins lie: U–U −2.44 (2 at 3.90 Å, opposed), +0.71 (2 at 6.52 Å, parallel), −0.73 (4 at 7.60 Å, opposed), −0.28 (2 at 7.80 Å, parallel).", "All of one atom's couplings add up to: U +8.64 meV. In such a sum each counts as positive where it favours this order. In the model, parallel spins lie 7.8 meV per spin above this order, with the structure held.", "In the model this order is stable against every small turn, so no spiral, canting or other order lies lower.", "In a classical Monte Carlo (UppASD) it orders at 15 K, against 33 K in mean field. In one direction its order has next to no stiffness, since its layers or chains are hardly coupled or since couplings cancel, and a lone layer or chain of such spins never quite orders. So the Monte Carlo's figure is only an estimate: the temperature at which the order spreads across the finite sample that was simulated, or across one of its layers. Whether and where the real crystal orders would depend on its anisotropy and on quantum fluctuations, which are left out. The Curie–Weiss temperature is −27 K for these classical spins.", "Magnons, by UppASD's linear spin-wave theory without anisotropy: their band is 21 meV wide, and long waves travel at 11 km/s in the fastest direction. The long waves' speed in the slowest direction couldn't be settled."]}, "run_times": {"this_property": ["r²SCAN+rVV10 single point, 12 runs (spin-polarised): from 8 s (12 atoms, 48 k-points) to 32 s (24 atoms, 24 k-points) on 16 vCPUs, summing to 3.6 min.", "r²SCAN+rVV10 single point, 6 runs (12 atoms, spin-polarised): from 27 s (30 k-points) to 36 s (36 k-points) on 4 vCPUs (Intel Xeon), summing to 3.1 min.", "UppASD, classical Heisenberg Monte Carlo temperature scan with the model's ground state and spin waves (2 spins and 10 couplings per cell, supercells of some thousands of spins): 31 s on 16 vCPUs (AMD EPYC).", "Together these used 78 vCPU-minutes."]}}